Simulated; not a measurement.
{"formula": "HgBeS2", "space_group": "I-42d", "property": "point defect", "of": {"defect": "interstitial H"}, "method": {"name": "HSE06 supercell at one k-point, with the atoms held where r²SCAN left them after a search in PBEsol, and corrected for its size", "program": "VASP 6.6.1, with our DFT code for the band gap and the permittivities, and pydefect 0.10.1 for the correction"}, "notes": ["Charges from +1 to −1 were calculated, in a supercell of 48 atoms whose images lie 10.1 Å apart. There, at one mean-value k-point, away from Γ, VASP relaxed nine defect structures with PBEsol, and then, with r²SCAN, the best at each charge that the defect held. A relaxation stops, often at its first step in the second functional, once it is predicted to gain under 4 meV more in the first or 8 meV in the second, and that gain is counted. One that runs out of steps may have up to 50 meV left. The size correction (after Kumagai and Oba) uses a static permittivity of 12.8 to 19.1 by axis.", "VASP then ran HSE06 on four of the defect's structures and on the perfect cell, with the atoms held. Those are the states that were stable in r²SCAN or might become so, and the hybrid hasn't tested any other charge. The valence-band top is the perfect cell's highest level, moved by r²SCAN's step from its k-point to the true top, and the gap of 2.5 eV is HSE06's by our DFT code. These values leave out spin–orbit coupling, which hardly changes the ground state's gap.", "Only its likeliest places were calculated, so a lower one may have been missed. Only the nearest neighbours are listed, so longer bonds may be left out.", "The remaining notes are on the crystal's structure and ground state.", "The gap in r²SCAN is typically 20 to 30% too narrow, by our tests."], "caution": "Some of these results are doubtful; see the notes after them.", "structure": {"cell": {"a": 5.481, "c": 10.228}, "sites": [["Hg", "4a", 0, 0, 0], ["Be", "4b", 0, 0, 0.5], ["S", "8d", 0.3182, 0.25, 0.125]], "relaxed_in": "r²SCAN", "starting_structure": "a calculated one from the Alexandria database"}, "values": {"host_band_gap_eV": 2.5, "stable_charges": [1, -1], "further_charges_may_be_stable": true, "transition_levels": [{"charges": "+1/-1", "above_valence_band_eV": 2.32, "below_conduction_band_eV": 0.17}]}, "ground_state": {"method": "r²SCAN", "program": "our DFT code", "energy_above_hull_meV_per_atom": 45, "magnetic_order": "none"}, "notes_on_the_results": {"notes": ["As the Fermi level rises through the gap, the defect's charge goes from +1 to −1. (+1/−1) lies 2.32 eV above the valence-band top and 0.17 eV below the conduction-band bottom. It takes more than one electron at once (negative U), and there the charge 0 lies 0.16 eV higher by a hydrogen-like estimate.", "Counting from the valence-band top, the study from r²SCAN's energies, in the same gap, has (+1/0) at 2.20 eV; (0/−1) at 2.24 eV. That study's energy at a charge of 0 isn't plain r²SCAN's, whose self-interaction tends to spread a carrier. The trapped electron's energy is taken from its orbital, as calculated in the same structure without that carrier. Not all of that study's levels are settled.", "At a charge of +1, it has 1 S at 1.37 Å, and one Hg atom has moved 0.7 Å away from it. At a charge of −1, it has 1 Hg at 1.63 Å.", "A charge of 0 came out stable in r²SCAN, and here its energy is only an estimate, so the level that skips it may be false.", "HSE06 often makes so wide a gap too narrow, by a few tenths of an eV or, in the widest, by over 2 eV, so levels may lie further from one edge or both than is given, and one just inside the true gap may be missed."], "on_the_method": {"known_error": "This sort of defect wasn't checked systematically, but donors' levels deeper than 0.1 eV were 0.3 eV from measured ones on average, and anion vacancies' 0.5 eV."}}, "run_times": {"this_property": ["Our DFT code, r²SCAN single point (8 atoms, 75 k-points): 5 s on 4 vCPUs (Intel Xeon).", "Our DFT code, HSE06 single point with band energies (8 atoms, 75 k-points, bands at 1 k-point): 31 s on 16 vCPUs (Intel Xeon).", "Our DFT code, r²SCAN single point with band energies (8 atoms, 147 k-points, bands at 4 k-points): 4 s on 4 vCPUs (AMD EPYC 9R45).", "Our DFT code, r²SCAN DFPT Γ-point phonons, permittivity and Born charges with their ground state (8 atoms, 5×5×5 k-mesh, further k-points of its own for the field's response): 23 s on 16 vCPUs (AMD EPYC).", "Our DFT code, r²SCAN DFPT Γ-point phonons with their ground state (8 atoms, 432 k-points): 28 s on 16 vCPUs (AMD EPYC).", "pydefect, finite-size charge corrections, 15 runs: 1 to 4 s each on 4 vCPUs, summing to 27 s.", "Its runs, timed or not, include those on the perfect crystal, and the semilocal search for the defect's structures."]}}